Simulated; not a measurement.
{"property": "hyperfine couplings of a paramagnetic defect, as ESR and ENDOR would see them", "host": "hexagonal La₂O₃", "formula": "La2O3", "defect": "Zn on a site of La", "symbol": "Zn_La", "charge": 2, "spin_S": "3/2", "method": "Every coupling is calculated by DFT, and not measured, in the plane-wave PAW program VASP 6.6.1 (a patched build), with the tensors as in Szász, Hornos, Marsman and Gali (Phys. Rev. B 88, 075202). Each is under its method's name: the screened hybrid HSE06; DD-PBE0, an unscreened hybrid with a share of 1/ε∞ = 0.225 of exact exchange (with ε∞ from r²SCAN in our DFT code); the meta-GGA r²SCAN; or the GGA PBEsol. With less exact exchange a trapped carrier tends to spread further. The cell has 120 sites, on r²SCAN's lattice from our DFT code, with the Γ point alone, a cutoff of 400 eV and the PAW files La_GW, O and Zn_GW. The starting structure and the spin came from an earlier search over sites, shapes and spins, in r²SCAN and HSE06 in our DFT code. HSE06 relaxed it at that spin, aiming at forces under 0.05 eV/Å. Each method was then made self-consistent at that one structure and spin, from HSE06's orbitals. The contact term includes VASP's perturbative term for the core's polarisation at O, which VASP finds with a GGA's potential in every method. It leaves out the frozen core's polarisation at La and Zn. No quadrupole coupling is given for La, as the field gradient there depends too much on the PAW file or on spin–orbit coupling. No zero-field splitting is given, since this method can't give one for spins on heavier atoms or on separate anions. The calculation is scalar-relativistic, with no spin–orbit coupling, and so has no g shift and no orbital term. It has no vibrations either. Nuclear spins, moments and abundances are from EasySpin's table, after Stone (IAEA INDC(NDS)-0658 and 0650). For Zn the quadrupole moment is from Stone's later table (INDC(NDS)-0833).", "lab_check": "For nuclei other than transition-metal guests' own, the method passed its check against 73 measured couplings of 45 centres: HSE06's median error in a coupling's size was 7%, with 65 within 30%. DD-PBE0's was 7%, r²SCAN's 10% and PBEsol's 19%. HSE06's median error in 16 measured quadrupole couplings' sizes was 8%, and 58 of 71 centres had the point group of their source's model. Signs weren't checked, and many of the measured values were read from abstracts or from others' tables. Another 8 measured centres have no finished calculation.", "known_error": "In tests in HSE06 on a few centres, the largest coupling of the atom with the most spin changed by up to 7% in a cell twice as large (5 centres, in SiC, AlN, Si₃N₄ and HfO₂), by up to 3% with a higher cutoff and finer grids (9 centres), and by under 1% when relaxed further (10). In the first two of those tests, weaker couplings changed by up to 11% and 6%. All of those were at the Γ point. For five more centres in smaller cells of InGaZnO₄, In₂O₃ and ZnO, three of them at a mean-value point, the higher cutoff and finer grids changed none by over 4%. In narrower gaps the spin reaches further, and the errors are larger: for Se⁺ in Si, in PBEsol, 512 sites on a mesh changed the nearest Si's coupling by about 20%, and a weaker one by over a factor of two. Each PAW file was tested on a few small radicals or free ions, against all-electron X2C in PySCF in the same functional, with the coupling's operator by our own code. Each isotope below has VASP's error in a for the worst test with s-like spin, and for the worst with pure p or d spin, whose a comes from polarisation alone, where there was such a test. Those errors are percentages of the all-electron HSE06 value, and a positive one lies on the side away from zero. With p or d spin, much of r²SCAN's and PBEsol's difference from HSE06 in a is this error in the core's treatment, so b and the atoms' spins compare the functionals more fairly. The field gradients weren't tested in that way. Quadrupole couplings of B, Zn, Ga, Ge and In may be somewhat off. Searching 47 defects again, with three times the random moves, found a state that was over 0.1 eV lower at 5 of their 154 stable charges (3%), all in oxides.", "definitions": "Couplings are for H = S·A·I, with the state's whole spin S, and include the sign of the isotope's magnetic moment. The isotropic part a is the contact term. The axial part b is half of the dipolar principal value of largest size, so an axial tensor has a + 2b along its axis and a − b across it. At g = 2, 28.0 MHz splits a line by 1 mT. Vzz is the electric field gradient's principal value of largest size, and η is |Vxx − Vyy|/|Vzz|. In the methods other than HSE06, b and Vzz are from the principal values whose axes lie nearest to HSE06's. An atom's spin is the net spin, in electrons, of all the space that is nearer to it than to any other atom, so a vacancy's is shared among its neighbours. The parts by angular momentum are those within its PAW sphere, which misses much of a diffuse orbital and can take in some of a neighbour's. Places are in Å from the defect's middle. They and the axes are in the Cartesian frame of the primitive cell below. A small v is a vacancy.", "notes": ["The search met a lower state, at this charge or another, in which the host had rearranged further or another defect had formed. That state wasn't taken as a start.", "Another state, with Sz = 1/2, was relaxed too, and in HSE06 lies 0.00 eV above this one, which is too close to tell which is the ground state. That one has opposed spins, and so is a mixture of spin states, whose own energies usually lie further apart."], "structure_in_HSE06": {"in_words": "One Zn lies 0.71 Å from a 7-fold site of La, with 4 O at 2.00 to 2.06 Å.", "atoms_as_element_x_y_z_spin": ["Zn 0.00 0.00 0.00 -0.01", "O 1.73 1.00 0.16 0.06", "O 0.00 -2.00 0.16 0.06", "O -1.74 0.99 0.15 0.06", "O 0.00 0.00 -2.06 0.00", "La 0.00 -2.28 -2.44 0.00", "La -2.00 1.13 -2.44 0.00", "La 2.00 1.14 -2.44 0.00", "O -0.01 2.41 2.33 0.89", "O 2.08 -1.21 2.34 0.89", "O -2.09 -1.22 2.34 0.89"]}, "spin_on_all_atoms_by_element": {"HSE06": {"La": -0.02, "O": 3.03, "Zn": -0.01}, "DD-PBE0": {"La": -0.02, "O": 3.03, "Zn": -0.01}, "r²SCAN": {"La": -0.04, "O": 3.05, "Zn": -0.01}, "PBEsol": {"La": -0.02, "O": 3.03, "Zn": -0.01}}, "isotopes": {"⁶⁷Zn": {"I": "5/2", "γ/2π_MHz/T": 2.669, "Q_barn": 0.122, "natural_abundance_percent": 4.1, "tests_on_radicals": {"with s-like spin": {"all_electron_a_in_HSE06_MHz": 577, "VASP's_error_percent": {"HSE06": -2, "r²SCAN": -1, "PBEsol": 0}}, "VASP's_error_in_b_in_HSE06_percent": 3}}, "¹⁷O": {"I": "5/2", "γ/2π_MHz/T": -5.774, "Q_barn": -0.0256, "natural_abundance_percent": 0.038, "tests_on_radicals": {"with s-like spin": {"all_electron_a_in_HSE06_MHz": -275, "VASP's_error_percent": {"HSE06": 3, "r²SCAN": 15, "PBEsol": 6}}, "with pure p spin": {"all_electron_a_in_HSE06_MHz": -58.8, "VASP's_error_percent": {"HSE06": 5, "r²SCAN": 69, "PBEsol": 19}}, "VASP's_error_in_b_in_HSE06_percent": 2}}, "¹³⁹La": {"I": "7/2", "γ/2π_MHz/T": 6.061, "Q_barn": 0.2, "natural_abundance_percent": 99.91, "tests_on_radicals": {"with pure d spin": "none", "with s-like spin": {"all_electron_a_in_HSE06_MHz": 2920, "VASP's_error_percent": {"HSE06": -8, "r²SCAN": -11, "PBEsol": -17}}, "VASP's_error_in_b_in_HSE06_percent": -2}}}, "about_the_shells": "No symmetry was imposed on the runs. The approximate point group has those of the crystal's operations that keep the nearby atoms within 0.07 Å (0.2 Å in a flexible network, if its bonds match), and the main spins and their couplings within 15%, in HSE06 or on a mesh if one was run. Spins and tensors are averaged over it, since the supercell and its k-point often have less symmetry than the defect. Where they split like nuclei by more than that, the group found is too low. A shell is the nuclei of one element that lie about as far from the defect's middle and whose principal values match within about 5% of the largest, by symmetry or by chance. Its values are their mean, and its place, neighbours and axis are those of one of them. Only the defect's own atoms, those with the most spin and the most strongly coupled are given, and none that lies nearly as close to the defect's image in the next cell. The values are for one frozen structure, whose spin can be gathered on fewer atoms than ESR finds. A real centre that hops or tunnels between like distortions shows their average, and one on another of the host's sites may differ.", "approximate_point_group": "C3v", "shells": [{"nucleus": "⁶⁷Zn", "count": 1, "role": "the defect's own", "place_Å": "0.00 0.00 0.00", "from_the_nearest_atom_with_the_most_spin_Å": 3.36, "neighbours": "4 O at 2.00 to 2.06 Å", "spin_on_each_atom": {"HSE06": -0.008, "DD-PBE0": -0.008, "r²SCAN": -0.009, "PBEsol": -0.006}, "spin_in_its_sphere_in_HSE06": {"s": -0.002, "p": -0.003, "d": 0.001}, "isotropic_a_MHz": {"HSE06": -2.13, "DD-PBE0": -2.02, "r²SCAN": -2.1, "PBEsol": -2.63}, "axial_b_MHz": {"HSE06": 0.04, "DD-PBE0": 0.04, "r²SCAN": 0.06, "PBEsol": 0.01}, "principal_values_in_HSE06_MHz": [-2.17, -2.17, -2.05], "quadrupole_coupling_eQVzz/h_MHz": {"HSE06": 16.2, "DD-PBE0": 16.2, "r²SCAN": 16.0, "PBEsol": 15.3}, "η_in_HSE06": 0.0}, {"nucleus": "¹⁷O", "count": 3, "role": "the one with the most spin in HSE06", "place_Å": "2.08 -1.21 2.34", "neighbours": "5 La at 2.69 to 2.77 Å and 3 O at 2.95 to 3.08 Å", "spin_on_each_atom": {"HSE06": 0.887, "DD-PBE0": 0.877, "r²SCAN": 0.788, "PBEsol": 0.582}, "spin_in_its_sphere_in_HSE06": {"s": 0.012, "p": 0.691}, "isotropic_a_MHz": {"HSE06": -13.2, "DD-PBE0": -12.7, "r²SCAN": -28.6, "PBEsol": -6.59}, "core's_part_of_a_in_HSE06_MHz": 36.0, "axial_b_MHz": {"HSE06": -41.8, "DD-PBE0": -41.5, "r²SCAN": -37.8, "PBEsol": -26.6}, "principal_values_in_HSE06_MHz": [-96.9, 28.7, 28.5], "axis_of_b_in_HSE06": "0.58 -0.34 0.74", "quadrupole_coupling_eQVzz/h_MHz": {"HSE06": -15.9, "DD-PBE0": -15.8, "r²SCAN": -14.1, "PBEsol": -9.5}, "η_in_HSE06": 0.02}, {"nucleus": "¹³⁹La", "count": 3, "place_Å": "0.00 4.69 3.78", "from_the_nearest_atom_with_the_most_spin_Å": 2.7, "neighbours": "7 O at 2.30 to 2.70 Å", "spin_on_each_atom": {"HSE06": 0.012, "DD-PBE0": 0.012, "r²SCAN": 0.011, "PBEsol": 0.011}, "spin_in_its_sphere_in_HSE06": {"s": 0.001, "p": 0.011, "d": -0.003, "f": 0.003}, "isotropic_a_MHz": {"HSE06": -3.34, "DD-PBE0": -4.43, "r²SCAN": -1.71, "PBEsol": -8.93}, "axial_b_MHz": {"HSE06": 9.43, "DD-PBE0": 9.51, "r²SCAN": 10.2, "PBEsol": 8.22}, "principal_values_in_HSE06_MHz": [15.5, -12.8, -12.8], "axis_of_b_in_HSE06": "0.00 0.84 0.55"}, {"nucleus": "¹³⁹La", "count": 3, "place_Å": "1.98 1.15 3.76", "from_the_nearest_atom_with_the_most_spin_Å": 2.75, "neighbours": "7 O at 2.34 to 2.76 Å", "spin_on_each_atom": {"HSE06": -0.01, "DD-PBE0": -0.01, "r²SCAN": -0.012, "PBEsol": -0.01}, "spin_in_its_sphere_in_HSE06": {"p": -0.002, "d": -0.004, "f": -0.001}, "isotropic_a_MHz": {"HSE06": -7.83, "DD-PBE0": -7.59, "r²SCAN": -8.28, "PBEsol": -5.62}, "axial_b_MHz": {"HSE06": 0.62, "DD-PBE0": 0.63, "r²SCAN": 0.72, "PBEsol": 0.45}, "principal_values_in_HSE06_MHz": [-8.71, -8.21, -6.59], "axis_of_b_in_HSE06": "0.73 0.42 -0.53"}, {"nucleus": "¹⁷O", "count": 3, "place_Å": "-1.74 0.99 0.15", "from_the_nearest_atom_with_the_most_spin_Å": 3.13, "neighbours": "1 Zn at 2.00 Å and 3 La at 2.43 to 2.61 Å", "spin_on_each_atom": {"HSE06": 0.057, "DD-PBE0": 0.061, "r²SCAN": 0.09, "PBEsol": 0.13}, "spin_in_its_sphere_in_HSE06": {"s": 0.001, "p": 0.053}, "isotropic_a_MHz": {"HSE06": -2.29, "DD-PBE0": -2.19, "r²SCAN": -3.88, "PBEsol": -1.78}, "core's_part_of_a_in_HSE06_MHz": 2.88, "axial_b_MHz": {"HSE06": -2.02, "DD-PBE0": -2.12, "r²SCAN": -2.79, "PBEsol": -3.29}, "principal_values_in_HSE06_MHz": [-6.33, -1.71, 1.19], "axis_of_b_in_HSE06": "0.45 -0.26 0.85", "quadrupole_coupling_eQVzz/h_MHz": {"HSE06": -2.73, "DD-PBE0": -2.74, "r²SCAN": -2.62, "PBEsol": -2.15}, "η_in_HSE06": 0.54}, {"nucleus": "¹³⁹La", "count": 6, "place_Å": "1.92 -3.42 0.67", "from_the_nearest_atom_with_the_most_spin_Å": 2.77, "neighbours": "7 O at 2.35 to 2.80 Å", "spin_on_each_atom": {"HSE06": -0.005, "DD-PBE0": -0.005, "r²SCAN": -0.006, "PBEsol": -0.005}, "spin_in_its_sphere_in_HSE06": {"d": -0.003}, "isotropic_a_MHz": {"HSE06": -4.75, "DD-PBE0": -4.74, "r²SCAN": -5.62, "PBEsol": -5.11}, "axial_b_MHz": {"HSE06": -0.45, "DD-PBE0": -0.44, "r²SCAN": -0.55, "PBEsol": -0.61}, "principal_values_in_HSE06_MHz": [-5.64, -4.58, -4.02], "axis_of_b_in_HSE06": "0.07 0.47 0.88"}, {"nucleus": "¹⁷O", "count": 3, "place_Å": "5.96 -3.48 4.37", "from_the_nearest_atom_with_the_most_spin_Å": 4.93, "neighbours": "4 La at 2.29 to 2.47 Å", "spin_on_each_atom": {"HSE06": 0.019, "DD-PBE0": 0.02, "r²SCAN": 0.031, "PBEsol": 0.032}, "spin_in_its_sphere_in_HSE06": {"s": 0.001, "p": 0.017}, "isotropic_a_MHz": {"HSE06": -1.04, "DD-PBE0": -1.0, "r²SCAN": -1.45, "PBEsol": -0.46}, "core's_part_of_a_in_HSE06_MHz": 0.93, "axial_b_MHz": {"HSE06": -1.1, "DD-PBE0": -1.14, "r²SCAN": -1.66, "PBEsol": -1.45}, "principal_values_in_HSE06_MHz": [-3.24, 0.06, 0.05], "axis_of_b_in_HSE06": "0.86 -0.49 0.15", "quadrupole_coupling_eQVzz/h_MHz": {"HSE06": -0.46, "DD-PBE0": -0.45, "r²SCAN": -0.33, "PBEsol": -0.52}, "η_in_HSE06": 0.8}, {"nucleus": "¹³⁹La", "count": 3, "place_Å": "0.00 -2.28 -2.44", "from_the_nearest_atom_with_the_most_spin_Å": 5.33, "neighbours": "7 O at 2.32 to 2.78 Å", "spin_on_each_atom": {"HSE06": 0.001, "DD-PBE0": 0.001, "r²SCAN": 0.001, "PBEsol": 0.002}, "isotropic_a_MHz": {"HSE06": 0.91, "DD-PBE0": 1.03, "r²SCAN": 1.65, "PBEsol": -0.43}, "axial_b_MHz": {"HSE06": 0.45, "DD-PBE0": 0.48, "r²SCAN": 0.84, "PBEsol": 1.7}, "principal_values_in_HSE06_MHz": [1.81, 0.48, 0.45], "axis_of_b_in_HSE06": "0.00 0.17 0.99"}], "agreement_between_methods": {"about": "Each is against HSE06. The overlap is 1 − Σ|s − s′|/Σ(|s| + |s′|) over all atoms, and is 1 where their spins are the same. The counts and the mean are over the shells above that have a principal value of 5 MHz or more in HSE06, and the mean is of the changes' sizes, in the principal value whose axis lies nearest to that of HSE06's largest. DD-PBE0 has nearly HSE06's share of exact exchange in this host, so their agreement is little test.", "DD-PBE0": {"overlap_of_the_atoms'_spins": 0.99, "shells_with_the_same_sign_of_a": "5 of 5", "same_strongest_shell": true, "mean_change_in_the_largest_principal_value_percent": 2}, "r²SCAN": {"overlap_of_the_atoms'_spins": 0.9, "shells_with_the_same_sign_of_a": "5 of 5", "same_strongest_shell": true, "mean_change_in_the_largest_principal_value_percent": 20}, "PBEsol": {"overlap_of_the_atoms'_spins": 0.71, "shells_with_the_same_sign_of_a": "5 of 5", "same_strongest_shell": true, "mean_change_in_the_largest_principal_value_percent": 33}}, "host_crystal": {"space_group": "P-3m1", "primitive_cell_Å": ["3.9352 0.0000 0.0000", "-1.9676 3.4080 0.0000", "0.0000 0.0000 6.1270"], "supercell_matrix": [[2, 4, 0], [2, -2, 0], [-1, -2, -2]], "nearest_image_Å": 13.6}, "run_times": ["a rough start in PBEsol or PBEsol+U, an HSE06 relaxation, and the couplings in HSE06 and then in the three other methods, in VASP (120 atoms): 41,581 s on 16 vCPUs (AMD EPYC).", "a rough start in PBEsol or PBEsol+U and an HSE06 relaxation of the other state, in VASP (120 atoms): 5,162 s on 16 vCPUs (Intel Xeon)."]}